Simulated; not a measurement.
{"formula": "Y4Rh2Ir", "space_group": "R-3m", "property": "optical response and colour of a metal", "method": {"name": "r²SCAN", "program": "dft", "known_error": "In our tests on 21 metals, its reflectance near 633 nm missed the measured one by 4 percentage points in the median, but by 19 to 28 in copper, TiN and AuAl₂, and in an earlier test by 38 in VN."}, "notes": ["The spectrum is that of independent particles, without local fields or spin–orbit coupling. The free electrons' damping isn't calculated, but taken as 0.1 eV. The transitions between bands are smeared by 0.1 eV, and their lifetimes, which would smooth peaks and dips, are left out.", "A reflectance is a flat surface's at normal incidence, and the colour is that of its mirror reflection in daylight. They and ε are means over polarisations. The film is free-standing and has that mean ε, and the sunlight is AM1.5G. The sphere is far smaller than the wavelength, and a value for a range is a mean over photon energy. The dip is the lowest clear local minimum from 390 to 750 nm, and its place is only rough.", "The lowest plasmon is taken as the first energy at which ε₁ rises through zero with an ε₂ under 2, or under 5 if that zero is sharp. The strongest peak of energy loss can lie far higher. Over 8 eV ε₁ often grazes zero, so the plasmon can be many eV wide, and another zero could have counted. Its energy hasn't been tested against measurement."], "structure": {"cell": {"a": 4.798, "c": 23.76}, "sites": [["Y", "6c", 0, 0, 0.1246], ["Y", "6c", 0, 0, 0.3753], ["Rh", "6c", 0, 0, 0.2506], ["Ir", "3a", 0, 0, 0]], "relaxed_in": "r²SCAN", "starting_structure": "a calculated one from the Alexandria database"}, "values": {"unscreened_plasma_energy_of_free_electrons_eV": 3.63, "least_unscreened_plasma_energy_over_polarisations_eV": 3.56, "polarisation_of_plasmon_and_onset": "none, as they are those of the mean ε", "lowest_plasmon_eV": 11.2, "interband_onset_eV": null, "reflectance_percent": {"450 nm": 41, "550 nm": 51, "633 nm": 59, "650 nm": 59}, "permittivity_at_633_nm": {"ε1": -6.0, "ε2": 16}, "dip_in_reflectance": {"wavelength_nm": 400, "reflectance_percent": 37}, "interband_ε2": {"0.5 eV": 44, "0.75 eV": 33, "1 eV": 38, "1.25 eV": 31, "1.5 eV": 26, "2 eV": 15, "3 eV": 8.9, "5 eV": 10}, "plasmonic_quality_−ε1/ε2_at_633_nm": 0.37, "colour_CIELAB": {"L*": 77, "a*": 4, "b*": 12, "C*": 12}, "sunlight_absorbed_by_an_opaque_piece_percent": 44, "daylight_through_a_10_nm_film_percent": 35, "width_of_hyperbolic_range_eV": 0.0, "absorption_of_a_small_sphere_in_water_um2_per_um3": {"400 to 700 nm": 21, "700 to 1350 nm": 5.2}, "mean_interband_ε2_from_800_to_2500_nm": 33}, "ground_state": {"method": "r²SCAN", "program": "dft", "energy_above_hull_meV_per_atom": 44, "magnetic_order": "none"}, "notes_on_the_results": {"notes": ["The free electrons' plasma energy is 3.63 eV (3.7 across c and 3.6 along c). The mean ε₁ first rises through zero at 0.80 eV, but with an ε₂ of 36 that is too damped to count as a plasmon. The lowest zero that is sharp, or has little loss, is the plasmon at 11.20 eV.", "The mean ε₂ of the transitions between bands is already over 1 at 0.3 eV, the lowest energy that is looked at, so no onset is given. A clear window, in which it stays under 1 just above the plasmon, is looked for only where the plasmon lies under 5 eV.", "At 633 nm, depending on the polarisation, it reflects 61% across c and 55% along c, a contrast of 6 points.", "The absorption of a small sphere of it in water has no strong, clear peak between 0.5 and 5 eV, but rises to 47 μm² per μm³ by 5 eV. The sphere's plasmon needs ε₁ near −3.5 and a small ε₂.", "From 4.60 eV to 4.86 eV, ε₁ is negative for one polarisation and positive for another, and that is the widest of several such stretches. But to count as hyperbolic it has to be larger in size than ε₂ in both, and no such range is 0.05 eV wide. Within that stretch it comes nearest at 4.75 eV, where ε is −0.66 + 9.2i across c and 0.75 + 10i along c."]}, "run_times": {"this_property": ["r²SCAN single point with independent-particle optics (7 atoms, 400 k-points, 129 bands, k·p interpolation between the k-points): 79 s on 4 vCPUs (AMD EPYC)."]}}